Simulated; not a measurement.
{"formula": "MgZrPd4Zn2", "space_group": "P4/mmm", "property": "optical response and colour of a metal", "method": {"name": "r²SCAN", "program": "dft", "known_error": "In our tests on 21 metals, its reflectance near 633 nm missed the measured one by 4 percentage points in the median, but by 19 to 28 in copper, TiN and AuAl₂, and in an earlier test by 38 in VN."}, "notes": ["The spectrum is that of independent particles, without local fields or spin–orbit coupling. The free electrons' damping isn't calculated, but taken as 0.1 eV. The transitions between bands are smeared by 0.1 eV, and their lifetimes, which would smooth peaks and dips, are left out.", "A reflectance is a flat surface's at normal incidence, and the colour is that of its mirror reflection in daylight. They and ε are means over polarisations. The film is free-standing and has that mean ε, and the sunlight is AM1.5G. The sphere is far smaller than the wavelength, and a value for a range is a mean over photon energy. The dip is the lowest clear local minimum from 390 to 750 nm, and its place is only rough.", "The lowest plasmon is taken as the first energy at which ε₁ rises through zero with an ε₂ under 2, or under 5 if that zero is sharp. The strongest peak of energy loss can lie far higher. Over 8 eV ε₁ often grazes zero, so the plasmon can be many eV wide, and another zero could have counted. Its energy hasn't been tested against measurement."], "values": {"unscreened_plasma_energy_of_free_electrons_eV": 5.31, "least_unscreened_plasma_energy_over_polarisations_eV": 3.93, "polarisation_of_plasmon_and_onset": "across c", "lowest_plasmon_eV": 12.07, "interband_onset_eV": null, "reflectance_percent": {"450 nm": 46, "550 nm": 41, "633 nm": 47, "650 nm": 49}, "permittivity_at_633_nm": {"ε1": -1.5, "ε2": 12}, "dip_in_reflectance": {"wavelength_nm": 560, "reflectance_percent": 40}, "interband_ε2": {"0.5 eV": 52, "0.75 eV": 32, "1 eV": 20, "1.25 eV": 17, "1.5 eV": 14, "2 eV": 12, "3 eV": 13, "5 eV": 6.6}, "plasmonic_quality_−ε1/ε2_at_633_nm": 0.12, "colour_CIELAB": {"L*": 71, "a*": 4, "b*": -3, "C*": 5}, "sunlight_absorbed_by_an_opaque_piece_percent": 41, "daylight_through_a_10_nm_film_percent": 35, "width_of_hyperbolic_range_eV": 0.0, "absorption_of_a_small_sphere_in_water_um2_per_um3": {"400 to 700 nm": 17, "700 to 1350 nm": 7.1}, "mean_interband_ε2_from_800_to_2500_nm": 24}, "structure": {"cell": {"a": 4.57, "c": 5.95}, "sites": [["Mg", "1a", 0, 0, 0], ["Zr", "1d", 0.5, 0.5, 0.5], ["Pd", "4i", 0, 0.5, 0.2426], ["Zn", "1b", 0, 0, 0.5], ["Zn", "1c", 0.5, 0.5, 0]], "relaxed_in": "r²SCAN", "starting_structure": "a calculated one from the Open Quantum Materials Database"}, "ground_state": {"method": "r²SCAN", "program": "dft", "energy_above_hull_meV_per_atom": 25, "magnetic_order": "none"}, "notes_on_the_results": {"notes": ["The free electrons' plasma energy is 5.31 eV (5.9 across c and 3.9 along c). The plasmon is given for light polarised across c, where the crystal conducts best. That polarisation's ε₁ first rises through zero at 2.05 eV, but with an ε₂ of 8.5 that is too damped to count as a plasmon. The lowest zero that is sharp, or has little loss, is the plasmon at 12.07 eV.", "Up to 8 eV, the mean ε₂ of the transitions between bands has a local peak of 15 at 3.4 eV. For light polarised across c, the ε₂ of the transitions between bands is already over 1 at 0.3 eV, the lowest energy that is looked at, so no onset is given. A clear window, in which it stays under 1 just above the plasmon, is looked for only where the plasmon lies under 5 eV.", "At 633 nm, by axis, ε is −1.4 + 8.6i across c and −1.6 + 20i along c. Depending on the polarisation, it reflects 43% across c and 55% along c, a contrast of 11 points by the unrounded values.", "Between 0.5 and 5 eV, a small sphere of it in water absorbs with its most prominent peak at 1.97 eV, where its cross-section for each volume is 19 μm² per μm³ and ε is −1.2 + 8.6i for the polarisation that absorbs most. By 5 eV that cross-section has risen further, to 74. The sphere's plasmon needs ε₁ near −3.5 and a small ε₂.", "From 2.40 eV to 3.45 eV, ε₁ is negative for one polarisation and positive for another, and that is the widest of several such stretches. But to count as hyperbolic it has to be larger in size than ε₂ in both, and no such range is 0.05 eV wide. Within that stretch it comes nearest at 3.04 eV, where ε is 4.6 + 14i across c and −4.1 + 12i along c."]}, "run_times": {"this_property": ["r²SCAN single point with independent-particle optics (8 atoms, 490 k-points, 245-point k-mesh for the optics, 125 bands, k·p interpolation between the k-points): 87 s on 4 vCPUs (Intel Xeon)."]}}